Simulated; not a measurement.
{"formula": "Cs2RbTlF4", "space_group": "P2/m", "property": "relaxed structure and formation energy", "method": {"name": "r²SCAN", "program": "our DFT code", "known_error": "On oxides and halides in our tests, it missed measured formation enthalpies by 0.07 eV per atom and volumes by 1% on average. Its competing phases and elements may have used any of our builds. Put on one zero, their energies agreed within 0.13 meV per atom in nine of ten, but about one magnetic run in fifty ended in another state."}, "notes": ["A learned potential took the relaxation's first steps, and DFT finished it. No distortion of lower symmetry was looked for, except any that an order of spins or orbitals brings, so the crystal may be unstable against one.", "The values with spin–orbit coupling rest on a further run, with no atom moved. All the others leave it out. In our tests on six compounds, our DFT code and VASP differed by 0.01 eV per atom on average in the coupling's effect on the formation energy.", "The hull is built from a list of measured and predicted phases of these elements, in the same method. Most of those were relaxed by a learned potential and then loosely by DFT, which in a few left the potential's cell as it was.", "Without spin–orbit coupling, which lowers free atoms of Tl, Pb, Bi and Po, the cohesive energy is too high.", "A label such as Cs1 counts that element's sites, in the structure's order.", "The formation energy is relative to bcc Cs, bcc Rb, hcp Tl and F₂ molecules.", "Our list of phases has no other structure of this formula, so none was compared.", "Without spin–orbit coupling, the gap in r²SCAN of a halide of Tl or Pb is typically about 10% too narrow.", "With spin–orbit coupling a gap in r²SCAN is usually too narrow, so it needn't be nearer the real one than the gap without."], "structure": {"cell": {"a": 7.099, "b": 4.103, "c": 7.11, "beta": 109.38}, "sites": [["Cs", "1a", 0, 0, 0], ["Cs", "1e", 0.5, 0.5, 0], ["Rb", "1f", 0, 0.5, 0.5], ["Tl", "1g", 0.5, 0, 0.5], ["F", "2m", 0.245, 0, 0.7313], ["F", "2n", 0.2562, 0.5, 0.268]], "relaxed_in": "r²SCAN", "before_relaxation": {"source": "a calculated one from the Alexandria database", "space_group": "P2/m", "cell": {"a": 7.222, "b": 4.175, "c": 7.232, "beta": 109.39}, "sites": [["Cs", "1a", 0, 0, 0], ["Cs", "1e", 0.5, 0.5, 0], ["Rb", "1f", 0, 0.5, 0.5], ["Tl", "1g", 0.5, 0, 0.5], ["F", "2m", 0.2456, 0, 0.734], ["F", "2n", 0.2556, 0.5, 0.2661]]}}, "values": {"formation_energy_eV_per_atom": -2.594, "energy_above_hull_meV_per_atom": 26, "cohesive_energy_eV_per_atom": 3.56, "band_gap_eV": 4.49, "gap_is_direct": false, "least_direct_gap_eV": 4.75, "density_g_per_cm3": 5.37, "volume_Å3_per_atom": 24.42, "magnetic_order": "none", "formation_energy_with_spin_orbit_eV_per_atom": -2.571, "band_gap_with_spin_orbit_eV": 4.27, "least_direct_gap_with_spin_orbit_eV": 4.38, "dimensions_of_bonding": 3, "is_polar": false, "nearest_neighbours_Å": {"Tl–F": 2.82, "Rb–F": 2.83, "Cs–F": 2.97}, "neighbours": {"Cs1": "6 F (4 at 2.97 and 2 at 2.98 Å) [CsF₆ octahedron]", "Cs2": "6 F at 2.97 Å [CsF₆ octahedron]", "Rb": "6 F (2 at 2.83 and 4 at 2.84 Å) [RbF₆ octahedron]", "Tl": "6 F (2 at 2.82 and 4 at 2.83 Å) [TlF₆ octahedron]", "F1": "1 Tl at 2.82 Å, 2 Rb at 2.84 Å and 3 Cs (2 at 2.97 and 1 at 2.98 Å)", "F2": "1 Rb at 2.83 Å, 2 Tl at 2.83 Å and 3 Cs at 2.97 Å"}, "lowest_mixture_of_other_formulas": [{"formula": "Cs3TlF4", "space_group": "R3m", "share_of_atoms": 0.667, "formation_energy_eV_per_atom": -2.619, "structure_is_by_analogy": true}, {"formula": "RbF", "space_group": "Fm-3m", "share_of_atoms": 0.25, "formation_energy_eV_per_atom": -2.87, "structure_is_from": "the Materials Project"}, {"formula": "TlF", "space_group": "Pbcm", "share_of_atoms": 0.083, "formation_energy_eV_per_atom": -1.882, "structure_is_from": "the Materials Project"}], "energy_above_that_mixture_meV_per_atom": 26}, "notes_on_the_results": {"notes": ["Through its 6 F, Tl shares edges with 2 Tl. That count leaves out Cs and Rb.", "No moments survive from a start with parallel spins.", "The band gap is indirect, from the zone-boundary point k = (0.5, 0.5, 0) to the zone-boundary point k = (0, 0, 0.5). The least direct gap lies at the zone-boundary point k = (0, 0, 0.5). Here k is in the reciprocal axes of the conventional cell."]}, "run_times": {"relaxation_and_ground_state": ["The learned potential PET-MAD, first guess at the structure, which DFT may not use (8 atoms): 10 s on 4 vCPUs (AMD EPYC).", "Our DFT code, r²SCAN single point, 3 runs (8 atoms): from 7 s (32 k-points) to 16 s (224 k-points) on 4 vCPUs (Intel Xeon), summing to 33 s.", "Our DFT code, r²SCAN relaxation (8 atoms, 54 k-points, 4 steps): 14 s on 4 vCPUs (Intel Xeon).", "Our DFT code, r²SCAN single point with band energies, 2 runs (8 atoms, 54 k-points): 13 s (bands at 60 k-points) and 15 s (bands at 115 k-points) on 4 vCPUs (Intel Xeon).", "Our DFT code, r²SCAN+SOC single point with band energies, 2 runs (8 atoms, 32 k-points): 10 s (bands at 12 k-points) and 14 s (with a search for the band edges over many further k-points) on 16 vCPUs (Intel Xeon).", "Together these used 12 vCPU-minutes."]}}